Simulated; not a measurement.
{"formula": "Hf5AgSn3", "space_group": "P6_3/mcm", "property": "relaxed structure and formation energy", "method": {"name": "r²SCAN", "program": "dft", "known_error": "On alloys and other crystals with few anions or none in our tests, it missed measured formation enthalpies by 0.05 eV per atom and volumes by 1.5% on average. Its competing phases and elements may have used one too. Put on one zero, their energies agreed within 0.13 meV per atom in nine of ten, but about one magnetic run in fifty ended in another state."}, "notes": ["A learned potential took the relaxation's first steps, and DFT finished it. No distortion of lower symmetry was looked for, except any that an order of spins or orbitals brings, so the crystal may be unstable against one.", "The values with spin–orbit coupling rest on a further run, with no atom moved. All the others leave it out.", "The hull is built from a list of measured and predicted phases of these elements, in the same method. Most of those were relaxed by a learned potential and then loosely by DFT, which in a few left the potential's cell as it was.", "In our tests the cohesive energies of 22 transition metals missed by 0.4 eV per atom on average, and a compound carries its elements' errors in proportion.", "The states at the Fermi level are averaged over about 0.1 eV.", "A label such as Hf1 counts that element's sites, in the structure's order.", "The formation energy is relative to hcp Hf, fcc Ag and grey Sn.", "Our list of phases has no other structure of this formula, so none was compared.", "r²SCAN puts grey tin, the reference for Sn, about 0.1 eV per atom too far below white tin, the metal (against the real difference in Mehl et al., arXiv:2010.07168). So a metal's formation energy can be about 0.1 eV too high for each Sn atom, as our fit to measured intermetallics also finds, with a wide scatter. That changes its energy above the hull only where elemental Sn is a competing phase."], "structure": {"cell": {"a": 8.632, "c": 5.859}, "sites": [["Hf", "4d", "1/3", "2/3", 0], ["Hf", "6g", 0.2846, 0, 0.25], ["Ag", "2b", 0, 0, 0], ["Sn", "6g", 0.6225, 0, 0.25]], "relaxed_in": "r²SCAN", "before_relaxation": {"source": "a calculated one from the Materials Cloud three-dimensional crystals database, as copied in the data set Massive Atomic Diversity", "space_group": "P6_3/mcm", "cell": {"a": 8.574, "c": 5.811}, "sites": [["Hf", "4d", "1/3", "2/3", 0], ["Hf", "6g", 0.2843, 0, 0.25], ["Ag", "2b", 0, 0, 0], ["Sn", "6g", 0.6227, 0, 0.25]]}}, "values": {"formation_energy_eV_per_atom": -0.357, "energy_above_hull_meV_per_atom": 28, "cohesive_energy_eV_per_atom": 5.3, "band_gap_eV": 0.0, "states_at_fermi_level_per_eV_per_atom": 0.62, "unenhanced_sommerfeld_coefficient_mJ_per_K2_per_mol_of_atoms": 1.45, "density_g_per_cm3": 11.91, "volume_Å3_per_atom": 21.01, "magnetic_order": "none", "formation_energy_with_spin_orbit_eV_per_atom": -0.359, "band_gap_with_spin_orbit_eV": 0.0, "states_at_fermi_level_with_spin_orbit_per_eV_per_atom": 0.63, "dimensions_of_bonding": 3, "is_polar": false, "nearest_neighbours_Å": {"Hf–Ag": 2.86, "Hf–Sn": 2.92, "Hf–Hf": 2.93}, "neighbours": {"Hf1": "8 Hf (2 at 2.93 and 6 at 3.44 Å) and 6 Sn at 3.08 Å", "Hf2": "2 Ag at 2.86 Å, 5 Sn (1 at 2.92, 2 at 2.94 and 2 at 3.04 Å) and 4 Hf at 3.44 Å", "Ag": "6 Hf at 2.86 Å and 2 Ag at 2.93 Å", "Sn": "9 Hf at 2.92 to 3.08 Å"}, "shortest_distances_of_other_pairs_Å": {"Ag–Sn": 3.57, "Sn–Sn": 3.61}, "lowest_mixture_of_other_formulas": [{"formula": "Hf5Sn3", "space_group": "P6_3/mcm", "share_of_atoms": 0.889, "formation_energy_eV_per_atom": -0.433, "structure_is_from": "the Materials Project"}, {"formula": "Ag", "share_of_atoms": 0.111}], "energy_above_that_mixture_meV_per_atom": 28}, "notes_on_the_results": {"notes": ["No lower state came from starting with parallel or opposed spins. The first, coarse run had moments, which died in the relaxation."]}, "run_times": {"relaxation_and_ground_state": ["r²SCAN single point, 6 runs (18 atoms): from 23 s (96 k-points, light settings) to 44 s (96 k-points, spin-polarised, light settings) on 4 vCPUs (AMD EPYC), summing to 3.6 min.", "r²SCAN single point, 5 runs (18 atoms): from 14 s to 28 s (both of those: 96 k-points, spin-polarised, light settings) on 16 vCPUs (AMD EPYC), summing to 1.8 min.", "r²SCAN relaxation, 2 runs (18 atoms, 175 k-points, spin-polarised, 4 steps): 36 to 38 s each on 16 vCPUs (AMD EPYC).", "r²SCAN single point with band energies (18 atoms, 175 k-points, bands at 78 k-points): 31 s on 16 vCPUs (AMD EPYC).", "r²SCAN single point with density of states (18 atoms, 80 k-points, 640-point k-mesh for the density of states): 19 s on 16 vCPUs (AMD EPYC).", "r²SCAN+SOC single point with density of states (18 atoms, 80 k-points, 640-point k-mesh for the density of states): 73 s on 16 vCPUs (AMD EPYC).", "Together these used 96 vCPU-minutes."]}}